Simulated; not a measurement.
{"series": "Sn through openings in monolayer 1H-NbS₂", "what_changes": "the opening", "about": "These values are gathered from the members' own records, and the series may have further members that aren't given here. A pair of members is compared in the methods that have both. The methods disagree on it if two put it in opposite orders, each by more than any stated margin, and it's otherwise too close to tell if one is within that margin. Signs are counted likewise. A percentage is null where the mean size is within the margin. Agreement between methods doesn't show that they're right.", "quantities": [{"quantity": "the barrier for one neutral atom to pass through, from where it lands on the upper face (0 where it falls into the opening; a low one can hide a deep trap, as it leaves out the energy to get away), in eV", "methods_and_checks": ["Plane-wave PAW DFT in our DFT code, on a neutral, free-standing sheet. r²SCAN+rVV10 (in TaS₂ and NbS₂, rev-vdW-DF2) relaxed the minima and paths, which the learned potential PET-MAD-S 1.6 proposed, and the other functionals are single points at its structures. The barriers are unchecked, as we found no measured one for a metal's passage through a known opening. Against related measurements, mostly on supported sheets or bulk crystals, r²SCAN+rVV10 missed two of our marks. Taking a top under the free atom's energy plus 0.3 eV as passable, it gave 4 of 5 reported outcomes (3 of them inferred with DFT's help), but not the only one that was blocked, Au at bilayer silica. For K on graphene it gave a binding 46% (0.46 eV) stronger, and a height just over 7% lower, than those on graphite, against marks of 25% and 7%. It met our marks on 6 bond lengths in graphene's holes (1.2% off on average; 4 are EXAFS fits of N-doped carbon powders) and on adatoms' sites and magnetism (5 of 6 right, but not Co's site). The search can miss a lower path or minimum. A second one, with other random starts and twice the effort, moved 5 of 58 random cases' barriers by over 0.1 eV: one down by 0.4 eV (53%), and four up by 8 to 14%. Another learned potential led DFT to a barrier over 0.1 eV lower in 2 of 27 (by 4 to 5%), and to such a deeper minimum in 1 of 28 (by 7% of its binding). Cells about twice as large moved 10 barriers by 0.05 eV on average (1.5% of their mean, but 45% of the smallest), and their binding energies by up to 7%, though the cases that depend most on the k-mesh weren't among them. In 4 cases VASP, on the same structures, differed by up to 0.02 eV in the barrier (at most 8%) and up to 0.13 eV in the binding energy (29% of that one)."], "members": [{"member": "no defect", "rev-vdW-DF2": 5.37, "r²SCAN+rVV10": 5.71, "RPBE": 5.39}, {"member": "one S vacancy in the upper face", "rev-vdW-DF2": 4.15, "r²SCAN+rVV10": 4.27, "RPBE": 4.25}, {"member": "two S vacancies, one in each face and as close as they can be", "rev-vdW-DF2": 2.03, "r²SCAN+rVV10": 2.16, "RPBE": 2.11}], "agreement": {"margin": 0.1, "all methods": {"on_each_member's_sign": {"agree": 3, "disagree": 0}, "on_each_pair's_order": {"agree": 3, "disagree": 0}}, "r²SCAN+rVV10 against rev-vdW-DF2": {"on_each_member's_sign": {"agree": 3, "disagree": 0}, "on_each_pair's_order": {"agree": 3, "disagree": 0}, "mean_difference": 0.197, "mean_absolute_difference_as_percent_of_the_mean_size": 5.1, "mean_absolute_difference_in_changes_between_members_as_percent_of_their_mean_size": 6.6}, "RPBE against rev-vdW-DF2": {"on_each_member's_sign": {"agree": 3, "disagree": 0}, "on_each_pair's_order": {"agree": 3, "disagree": 0}, "mean_difference": 0.0667, "mean_absolute_difference_as_percent_of_the_mean_size": 1.7, "mean_absolute_difference_in_changes_between_members_as_percent_of_their_mean_size": 2.4}}}, {"quantity": "the atom's binding energy in the deepest minimum that was found at the opening with the sheet's atoms in their places, from the free atom (positive where it binds), in eV", "methods_and_checks": ["Plane-wave PAW DFT in our DFT code, on a neutral, free-standing sheet. r²SCAN+rVV10 (in TaS₂ and NbS₂, rev-vdW-DF2) relaxed the minima and paths, which the learned potential PET-MAD-S 1.6 proposed, and the other functionals are single points at its structures. The barriers are unchecked, as we found no measured one for a metal's passage through a known opening. Against related measurements, mostly on supported sheets or bulk crystals, r²SCAN+rVV10 missed two of our marks. Taking a top under the free atom's energy plus 0.3 eV as passable, it gave 4 of 5 reported outcomes (3 of them inferred with DFT's help), but not the only one that was blocked, Au at bilayer silica. For K on graphene it gave a binding 46% (0.46 eV) stronger, and a height just over 7% lower, than those on graphite, against marks of 25% and 7%. It met our marks on 6 bond lengths in graphene's holes (1.2% off on average; 4 are EXAFS fits of N-doped carbon powders) and on adatoms' sites and magnetism (5 of 6 right, but not Co's site). The search can miss a lower path or minimum. A second one, with other random starts and twice the effort, moved 5 of 58 random cases' barriers by over 0.1 eV: one down by 0.4 eV (53%), and four up by 8 to 14%. Another learned potential led DFT to a barrier over 0.1 eV lower in 2 of 27 (by 4 to 5%), and to such a deeper minimum in 1 of 28 (by 7% of its binding). Cells about twice as large moved 10 barriers by 0.05 eV on average (1.5% of their mean, but 45% of the smallest), and their binding energies by up to 7%, though the cases that depend most on the k-mesh weren't among them. In 4 cases VASP, on the same structures, differed by up to 0.02 eV in the barrier (at most 8%) and up to 0.13 eV in the binding energy (29% of that one)."], "members": [{"member": "no defect", "rev-vdW-DF2": 4.25, "RPBE": 3.46}, {"member": "one S vacancy in the upper face", "rev-vdW-DF2": 3.63, "r²SCAN+rVV10": 3.59, "RPBE": 2.91}, {"member": "two S vacancies, one in each face and as close as they can be", "note": "In rev-vdW-DF2 a minimum with an atom of the sheet out of its place lies 0.57 eV deeper.", "rev-vdW-DF2": 4.02, "r²SCAN+rVV10": 3.98, "RPBE": 3.26}]}]}